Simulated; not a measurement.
{"formula": "Sr2ScGaS5", "space_group": "Cmc2_1", "property": "point defect", "of": {"defect": "F on S's site", "site": ["S", "4a", 0, 0.3509, 0.678]}, "method": {"name": "HSE06 supercell at one k-point, with the atoms held where r²SCAN left them after a search in PBEsol, and corrected for its size", "program": "VASP 6.6.1, with our DFT code for the band gap and the permittivities, and pydefect 0.10.1 for the correction"}, "notes": ["Only the nearest neighbours are listed, so longer bonds may be left out.", "The remaining notes are on the crystal's structure and ground state.", "The gap in r²SCAN is typically 20 to 30% too narrow, by our tests."], "caution": "Some of these results are doubtful; see the notes after them.", "structure": {"cell": {"a": 3.861, "b": 17.436, "c": 12.265}, "sites": [["Sr", "4a", 0, 0.1177, 0], ["Sr", "4a", 0, 0.1299, 0.3634], ["Sc", "4a", 0, 0.2101, 0.6566], ["Ga", "4a", 0, 0.4404, 0.2476], ["S", "4a", 0, 0.0502, 0.6421], ["S", "4a", 0, 0.2919, 0.0191], ["S", "4a", 0, 0.3131, 0.3046], ["S", "4a", 0, 0.3509, 0.678], ["S", "4a", 0, 0.4989, 0.9062]], "relaxed_in": "r²SCAN", "starting_structure": "a calculated one from the Alexandria database"}, "values": {"host_band_gap_eV": 2.93, "stable_charges": [1, 0], "further_charges_may_be_stable": true, "transition_levels": [{"charges": "+1/0", "above_valence_band_eV": 2.88, "below_conduction_band_eV": 0.05, "kind": "shallow donor"}]}, "ground_state": {"method": "r²SCAN", "program": "our DFT code", "energy_above_hull_meV_per_atom": 13, "magnetic_order": "none"}, "notes_on_the_results": {"notes": ["Charges from +1 to −1 were calculated, in a supercell of 54 atoms whose images lie 10.5 Å apart. There, at one mean-value k-point, away from Γ, VASP relaxed 14 defect structures with PBEsol, and then, with r²SCAN, the best at each charge that the defect held. A relaxation stops, often at its first step in the second functional, once it is predicted to gain under 4 meV more in the first or 8 meV in the second, and that gain is counted. One that runs out of steps may have up to 50 meV left. The size correction (after Kumagai and Oba) uses a static permittivity of 12.9 to 14.4 by axis. Of three sites it is on the one that is lowest at a charge of +1, by 0.21 and 0.90 eV in PBEsol. Its other charges were started only there, and on another site its levels may differ. Of the five sites that S has, only three were calculated.", "VASP then ran HSE06 on three of the defect's structures and on the perfect cell, with the atoms held. Those are the states that were stable in r²SCAN or might become so, and the hybrid hasn't tested any other charge. The valence-band top is the perfect cell's highest level, moved by r²SCAN's step from its k-point to the true top, and the gap of 2.9 eV is HSE06's by our DFT code.", "As the Fermi level rises through the gap, the defect's charge goes from +1 to 0. (+1/0) is shallow: no deeper state of its electron was found, and a hydrogen-like model with a calculated band mass of 0.62 free-electron masses binds it by roughly 0.047 eV. No negative state was found to be stable in the gap (but no starting structure put a second electron into the first one's distortion).", "Counting from the valence-band top, the study from r²SCAN's energies, in the same gap, has (+1/0) at 2.64 eV. That study's energy at a charge of 0 isn't plain r²SCAN's, whose self-interaction tends to spread a carrier. The trapped electron's energy is taken from its orbital, as calculated in the same structure without that carrier.", "At a charge of +1, it has 1 Sc at 2.08 Å and 2 Sr at 2.65 Å, where S had 1 Sc at 2.47 Å and 4 Sr at 2.97 to 3.00 Å (of which 2 Sr are now 3.68 Å away), and lies 0.7 Å off the site.", "At a charge of −1 the extra electrons spread widely from each of the search's usual starting structures that settled in PBEsol, whose conduction band lies too low. So four distorted starting structures were relaxed again at a k-point where that band lies 0.53 eV higher. The lowest structure that kept those electrons localised was relaxed in r²SCAN at the usual k-point, and kept them there too.", "A shallow level's depth isn't the hybrid's own, since the model takes its mass and permittivity from the study in r²SCAN. HSE06 often makes so wide a gap too narrow, by a few tenths of an eV or, in the widest, by over 2 eV, so levels may lie further from one edge or both than is given, and one just inside the true gap may be missed."], "on_the_method": {"known_error": "Twenty donors' levels were 0.13 eV from measured ones on average, but the eight deeper than 0.1 eV were 0.3 off and the worst 1.2."}}, "run_times": {"this_property": ["Our DFT code, r²SCAN single point (18 atoms, 24 k-points): 8 s on 4 vCPUs (AMD EPYC).", "Our DFT code, HSE06 single point (18 atoms, 24 k-points): 2.7 min on 16 vCPUs (Intel Xeon).", "Our DFT code, r²SCAN single point with band energies (18 atoms, 81 k-points, bands at 4 k-points): 87 s on 4 vCPUs (Intel Xeon).", "Our DFT code, r²SCAN DFPT Γ-point phonons, permittivity and Born charges with their ground state (18 atoms, 40 k-points, further k-points of its own for the field's response): 88 s on 16 vCPUs (AMD EPYC).", "pydefect, finite-size charge corrections, 21 runs: 2 to 3 s each on 4 vCPUs (AMD EPYC), summing to 50 s.", "Its runs, timed or not, include those on the perfect crystal, and the semilocal search for the defect's structures."]}}